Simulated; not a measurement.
{"formula": "Ba4Sn3O10", "space_group": "Cmce", "property": "surface energy and band edges", "of": {"face": "(1 0 0)", "termination": "half a plane of O, with 2 O at 0.14 Å and Ba4Sn3O4 at 1.50 Å beneath it as cut"}, "method": {"name": "r²SCAN on a slab, with HSE06 for the band edges that are marked so", "program": "dft", "known_error": "In our tests on ten faces, ionisation energies were on average 0.4 eV off in HSE06 and 0.8 in r²SCAN, and up to 1.1 and 1.7 too low (MgO), and seven faces' affinities 0.3 and 0.4 eV off on average, and up to 0.9 and 1.2; the surface energy is untested."}, "notes": ["The band edges are the crystal's own, and leave out the face's states in the gap.", "The cut leaves half of one plane on each side, and a face that ends in a whole plane can have very different values.", "The cut breaks 25.8 Ba–O (2.83 to 3.17 Å) and 2.2 Sn–O (2.01 Å) bonds per nm², for the two new faces together.", "The slab is bare and stoichiometric. A learned potential (PET-OMat) chose its cut and starting positions, from which r²SCAN relaxed it, with its middle held. A reconstruction may have been missed.", "The values leave out spin–orbit coupling.", "The remaining notes are on the crystal's structure and ground state.", "The gap in r²SCAN is typically 20 to 30% too narrow, by our tests."], "caution": "Some of these results are doubtful; see the notes after them.", "values": {"surface_energy_J_per_m2": 0.88, "ionisation_energy_eV": 6.3, "electron_affinity_eV": 2.6, "ionisation_energy_hse06_eV": 7.04, "electron_affinity_hse06_eV": 2.38, "gap_at_face_eV": 2.64, "filled_surface_states_above_valence_top_eV": 0.74, "empty_surface_states_below_conduction_bottom_eV": 0.32, "tensile_surface_stress_averaged_over_directions_N_per_m": 0.4, "outer_atoms_move_out_from_slab_middle_A": {"O": -0.42}}, "structure": {"cell": {"a": 5.983, "b": 13.424, "c": 13.841}, "sites": [["Ba", "8f", 0, 0.032, 0.3573], ["Ba", "8f", 0, 0.2357, 0.114], ["Sn", "4a", 0, 0, 0], ["Sn", "8f", 0, 0.1353, 0.8452], ["O", "8e", 0.25, 0.3858, 0.25], ["O", "8f", 0, 0.0315, 0.1456], ["O", "8f", 0, 0.2181, 0.3362], ["O", "16g", 0.2271, 0.1116, 0.9622]], "relaxed_in": "r²SCAN", "starting_structure": "a calculated one from the Materials Project", "slab": {"atoms": 204, "thickness_A": 17.9, "surface_cell": {"a": 13.42, "b": 13.84, "gamma": 90.0}}}, "ground_state": {"method": "r²SCAN", "program": "dft", "energy_above_hull_meV_per_atom": 80, "magnetic_order": "none"}, "notes_on_the_results": {"notes": ["The surface stress isn't converged with thickness: a thinner slab gives 0.0 N/m.", "The remaining notes are on the crystal's structure and ground state.", "The crystal lies 80 meV per atom above another structure of this formula, one from the Materials Project in space group I4/mmm."]}, "run_times": {"this_property": ["The learned potential PET-OMat, first guess at the structure, which DFT may not use (34 atoms): 11 s on 4 vCPUs (AMD EPYC).", "The learned potential PET-OMat, screening and relaxations of candidate slabs, 5 runs: from 12 s (at most 128 atoms) to 6.5 min (at most 128 atoms, 11 faces) on 16 vCPUs, summing to 17 min.", "r²SCAN relaxation in a fixed cell (68 atoms, 6 k-points, cell with vacuum, 5 steps): 4.0 min on 4 vCPUs (Intel Xeon Platinum 8375C).", "r²SCAN relaxation in a fixed cell, 5 runs (cell with vacuum): from 16 s (34 atoms, 9 k-points, 7 steps) to 7.5 min (204 atoms, 4 k-points, 7 steps) on 16 vCPUs, summing to 14 min.", "r²SCAN single point, 6 runs: from 22 s (34 atoms, 32 k-points) to 88 s (68 atoms, 8 k-points, cell with vacuum) on 4 vCPUs, summing to 5.2 min.", "r²SCAN single point, 6 runs (cell with vacuum): from 11 s (34 atoms, 12 k-points) to 1.8 min (136 atoms, 4 k-points) on 16 vCPUs, summing to 5.3 min.", "r²SCAN single point with band energies, 3 runs (cell with vacuum): from 92 s (68 atoms, 12 k-points, bands at 29 k-points) to 12 min (204 atoms, 4 k-points, bands at 14 k-points) on 16 vCPUs, summing to 17 min.", "r²SCAN single point with band energies, 2 runs (34 atoms, bands at 1 k-point): 29 s (12 k-points) and 49 s (24 k-points) on 4 vCPUs (Intel Xeon).", "HSE06 single point with band energies (34 atoms, 12 k-points, bands at 1 k-point): 34 s on 16 vCPUs (Intel Xeon).", "HSE06 single point, 3 runs (cell with vacuum): from 39 s (34 atoms, 6 k-points) to 2.6 min (136 atoms, 1 k-point) on 16 vCPUs, summing to 5.7 min.", "Together these used 17 vCPU-hours.", "These runs were for 3 cuts of its faces together."]}}